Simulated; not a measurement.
{"formula": "ZnAs2", "space_group": "I4_122", "property": "large polarons", "method": {"name": "r²SCAN, by Fröhlich's model and Feynman's solution of it, from the band masses, the Born charges and the vibrations at Γ", "program": "dft", "known_error": "In our tests on six simple semiconductors and halides, the electrons' coupling lay within 20% of the value that follows from measurements in five (listed by Devreese, arXiv:cond-mat/0004497) and was half of it in CuCl (whose measured phonon we took from memory), and holes, edges of d or f bands and compounds of Pb, Bi or Po weren't tested."}, "notes": ["Spin–orbit coupling is left out. Where an edge is made of the levels of As, other than s levels, it can change that carrier's mass severalfold, and the other values change with the mass.", "Masses are in electron masses, at the polar phonons' energy from each band edge, and α is the Fröhlich coupling. The model leaves out short-range forces, which can trap a carrier whatever its α.", "Here k is in the reciprocal vectors of the cell that is given."], "caution": "Some of these results are doubtful; see the notes after them.", "values": {"electron_frohlich_coupling": 0.256, "electron_polaron_binding_meV": 4.9, "electron_polaron_mass_m_e": 0.2, "hole_frohlich_coupling": 0.273, "hole_polaron_binding_meV": 5.2, "hole_polaron_mass_m_e": 0.25, "mean_longitudinal_polar_phonon_meV": 19}, "structure": {"cell": {"a": 7.655, "c": 4.396}, "sites": [["Zn", "4a", 0, 0, 0], ["As", "8f", 0.4504, 0.25, 0.125]], "relaxed_in": "r²SCAN", "starting_structure": "a calculated one from the Alexandria database"}, "ground_state": {"method": "r²SCAN", "program": "dft", "energy_above_hull_meV_per_atom": 82, "magnetic_order": "none"}, "notes_on_the_results": {"notes": ["ε∞ is 14.28 and ε₀ is 19.9, and 1/ε∞ − 1/ε₀, as a mean over directions, is 0.0198. The longitudinal polar modes that screen most lie between 10 and 27 meV.", "Electrons, at Γ: the conductivity mass is 0.19, and α uses ⟨√m⟩² = 0.22. Summed over the polar modes, α is 0.26, and with a mean phonon of 19 meV the length √(ħ/2mω) is 30.5 Å. The polaron is bound by 4.9 meV, and its mass is 0.20. With the band's anisotropy, the coupling is taken to add to the polaron's mass as α = 0.28 would in a round band. By direction and band, the masses run from about 0.10 to 0.35 or more, so one mass stands for them only roughly. Another valley at a point near k = (1, 0, 0.32), 0.07 eV further from the gap, is left out.", "Holes, at the zone-boundary point k = (1, 0, 0): the conductivity mass is 0.24, and α uses ⟨√m⟩² = 0.25. Summed over the polar modes, α is 0.27, and with a mean phonon of 19 meV the length √(ħ/2mω) is 28.4 Å. The polaron is bound by 5.2 meV, and its mass is 0.25.", "With so narrow a calculated gap, ε∞ and a light band's mass can be far off, and the polarons' values with them.", "The remaining notes are on the crystal's structure and ground state.", "The crystal lies 82 meV per atom above another structure of this formula, a measured one (COD 2106677) in space group P2_1/c.", "At its size, the gap in r²SCAN is typically 20 to 40% too narrow, by our tests, and can be under half the real one."]}, "run_times": {"this_property": ["r²SCAN DFPT Γ-point phonons, permittivity and Born charges with their ground state (6 atoms, 160 k-points, 360-point k-mesh for the density and further k-points of its own for the field's response): 3.0 min on 16 vCPUs (Intel Xeon).", "r²SCAN single point with band energies, 5 runs (6 atoms, 160 k-points): from 5 s (bands at 12 k-points) to 30 s (bands at 49 k-points) on 4 vCPUs (Intel Xeon), summing to 61 s.", "Together these used 52 vCPU-minutes."]}}